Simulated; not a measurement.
{"formula": "YGa2Sn2", "space_group": "Cmcm", "property": "electric field gradients and quadrupole couplings", "method": {"name": "r²SCAN", "program": "dft", "known_error": "In our tests on 74 crystals, 83 quadrupole couplings of various elements lay typically 10% from the measured ones, and within 25% four times in five, though small ones can be far off."}, "notes": ["The gradients are for atoms at rest. Vzz is the tensor's principal value of largest size. A coupling is the size of eQVzz/h, for the isotope's tabulated quadrupole moment Q (Stone, IAEA, INDC(NDS)-0833, 2021). A site's number counts its element's sites in the structure's order.", "Spin–orbit coupling is left out, which can move the gradients at and beside Sn. In our tests it moved some heavy elements' by next to nothing, and Bi's in Bi₂Se₃ by over half.", "The remaining notes are on the crystal's structure and ground state.", "r²SCAN puts grey tin, the reference for Sn, about 0.1 eV per atom too far below white tin, the metal (against the real difference in Mehl et al., arXiv:2010.07168). So a metal's formation energy can be about 0.1 eV too high for each Sn atom, as our fit to measured intermetallics also finds, with a wide scatter. That changes its energy above the hull only where elemental Sn is a competing phase."], "caution": "Some of these results are doubtful; see the notes after them.", "values": {"sites": {"Y": {"Vzz_1e21_V_per_m2": -2.34, "asymmetry": 0.35}, "Ga1": {"Vzz_1e21_V_per_m2": 4.5, "asymmetry": 0.17, "Vzz_axis": "along c", "isotope": "69Ga", "quadrupole_coupling_size_MHz": 18.6, "highest_NQR_line_MHz": 9.35}, "Ga2": {"Vzz_1e21_V_per_m2": -3.16, "asymmetry": 0.72, "Vzz_axis": "along b", "isotope": "69Ga", "quadrupole_coupling_size_MHz": 13.1, "highest_NQR_line_MHz": 7.07}, "Sn1": {"Vzz_1e21_V_per_m2": 22.4, "asymmetry": 0.11}, "Sn2": {"Vzz_1e21_V_per_m2": -9.81, "asymmetry": 0.27}}}, "structure": {"cell": {"a": 4.586, "b": 21.138, "c": 4.648}, "sites": [["Y", "4c", 0, 0.1344, 0.25], ["Ga", "4c", 0, 0.5374, 0.25], ["Ga", "4c", 0, 0.9711, 0.25], ["Sn", "4c", 0, 0.3761, 0.25], ["Sn", "4c", 0, 0.7512, 0.25]], "relaxed_in": "r²SCAN", "starting_structure": "a calculated one from the Alexandria database"}, "ground_state": {"method": "r²SCAN", "program": "dft", "energy_above_hull_meV_per_atom": 159, "magnetic_order": "none"}, "notes_on_the_results": {"notes": ["By Löwdin's projections, Ga1's p orbital along the axis of Vzz holds 0.59 electrons, and the two across it 0.70 each on average; Ga2's p orbital along the axis of Vzz holds 0.76 electrons, and the two across it 0.64 each on average. These counts move charge from anions to cations, so they compare only between sites with like neighbours, and to about 0.03 electron. In our tests an imbalance of under 0.2 electron followed the gradient poorly.", "At Y, Sn1 and Sn2, a coarser mesh of k-points may change the gradient by up to a quarter, or by 0.04 × 10²¹ V/m² where it is small."]}, "run_times": {"this_property": ["r²SCAN single point with electric field gradients, 2 runs (10 atoms): 12 s (800 k-points) and 26 s (1,760 k-points) on 16 vCPUs (AMD EPYC).", "r²SCAN single point (10 atoms, 432 k-points): 28 s on 4 vCPUs (AMD EPYC).", "Together these used 12 vCPU-minutes."]}}